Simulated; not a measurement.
{"formula": "KBiP2Se6", "space_group": "P2_1", "property": "dielectric response", "method": {"name": "r²SCAN perturbation theory for the field, and r²SCAN+rVV10 finite displacements for the vibrations, at 0 K", "program": "dft", "known_error": "In our tests of r²SCAN on salts of Pb or Bi, without spin–orbit coupling, the static permittivity was typically 17% from the measured one and up to 68% (12 crystals), and no electronic permittivity under 10 was compared with a measurement."}, "notes": ["r²SCAN can greatly overstate the polar distortion of a salt of Pb or Bi, and the frequencies and the static permittivity may then be well off.", "The indices and the reflectance, at normal incidence, hold well below the gap and above the vibrations, and the polarisability is by Clausius and Mossotti's relation. A single permittivity is a mean over directions, and the single index and the reflectance follow from the mean electronic permittivity. The principal indices are listed lowest first, and the birefringence is their spread.", "Tensors have x along a and y in the plane of a and b, and a Born tensor is that of the atom at its site's listed position, with a row for each direction of the field. An element's sites are numbered in the structure's order.", "The listed frequencies are harmonic, at Γ and transverse, with each degenerate set given once. Stability away from Γ wasn't calculated.", "The static permittivity is for a cell that keeps its shape, so it leaves out any part from a piezoelectric strain.", "The remaining notes are on the crystal's structure and ground state.", "Without spin–orbit coupling, the gap in r²SCAN+rVV10 of a compound of Pb, Bi or Po can be far wider than the real one, as it is in PbTe and Bi₂Te₃.", "With spin–orbit coupling a gap in r²SCAN+rVV10 is usually too narrow, so it needn't be nearer the real one than the gap without."], "structure": {"cell": {"a": 6.931, "b": 7.632, "c": 10.211, "beta": 91.35}, "sites": [["K", "2a", 0.1958, 0, 0.4968], ["Bi", "2a", 0.2898, 0.763, 0.9788], ["P", "2a", 0.1898, 0.2887, 0.8215], ["P", "2a", 0.3017, 0.5095, 0.6975], ["Se", "2a", 0.0777, 0.6939, 0.2652], ["Se", "2a", 0.0853, 0.7149, 0.7261], ["Se", "2a", 0.1463, 0.41, 0.0177], ["Se", "2a", 0.3353, 0.4206, 0.5021], ["Se", "2a", 0.4268, 0.0945, 0.8228], ["Se", "2a", 0.4373, 0.1003, 0.1904]], "relaxed_in": "r²SCAN+rVV10", "starting_structure": "a measured one from the Crystallography Open Database"}, "values": {"static_permittivity": 20.4, "electronic_permittivity": 7.42, "ionic_permittivity": 12.9, "refractive_index": 2.72, "principal_refractive_indices": [2.597, 2.718, 2.849], "birefringence": 0.252, "reflectance_below_the_gap": 0.214, "electronic_polarisability_Å3_per_formula_unit": 43.9, "static_permittivity_tensor": [[20.0, 0, 1.0], [0, 29.1, 0], [1.0, 0, 12.1]], "electronic_permittivity_tensor": [[7.37, 0, 0.11], [0, 8.12, 0], [0.11, 0, 6.77]], "born_charges_e": [{"site": "K", "mean": 1.4, "tensor": [[1.26, -0.05, 0.1], [0.07, 1.14, 0], [0.02, 0.21, 1.81]]}, {"site": "Bi", "mean": 4.82, "tensor": [[4.97, 0.37, 0.27], [-0.33, 5.94, 0.08], [-0.04, 0.24, 3.53]]}, {"site": "P1", "mean": 1.69, "tensor": [[2.65, -0.69, 0.48], [-0.9, 2.12, 1.22], [0.39, -0.5, 0.29]]}, {"site": "P2", "mean": 1.86, "tensor": [[0.68, 0.08, 0.12], [-0.1, 1.51, 0.13], [-0.22, 1.26, 3.39]]}, {"site": "Se1", "mean": -1.54, "tensor": [[-2.19, 0.14, 0.1], [0.48, -1.39, -0.09], [0.19, -0.37, -1.03]]}, {"site": "Se2", "mean": -1.51, "tensor": [[-1.25, 0.1, -0.73], [0.49, -1.57, -0.11], [-0.38, -0.38, -1.71]]}, {"site": "Se3", "mean": -1.78, "tensor": [[-1.95, -1.02, -0.17], [-1.14, -2.53, -0.05], [0.13, 0.29, -0.87]]}, {"site": "Se4", "mean": -1.41, "tensor": [[-0.64, -0.05, 0.09], [0.01, -0.89, -0.27], [0.29, -0.61, -2.68]]}, {"site": "Se5", "mean": -1.93, "tensor": [[-1.96, 0.11, -0.52], [0.4, -2.78, 0.33], [-0.47, 0.15, -1.05]]}, {"site": "Se6", "mean": -1.59, "tensor": [[-1.56, -0.62, 0.27], [-0.5, -1.54, 0.17], [0.09, 0.22, -1.68]]}], "infrared_active_frequencies_cm-1": [25, 38, 43, 48, 48, 59, 60, 60, 65, 65, 72, 74, 74, 81, 84, 87, 93, 95, 96, 102, 104, 104, 108, 110, 113, 116, 116, 117, 126, 131, 136, 141, 141, 143, 146, 146, 151, 152, 155, 169, 170, 178, 180, 218, 219, 293, 293, 412, 417, 428, 428, 442, 444, 467, 469, 511, 513], "permittivity_that_each_adds": [3.08, 1.83, 0.11, 0.05, 1.29, 0.92, 0.35, 0.03, 0.81, 0.24, 0.08, 0.34, 0.94, 0.0, 0.09, 0.18, 0.01, 0.63, 0.0, 0.21, 0.18, 0.08, 0.02, 0.19, 0.01, 0.03, 0.08, 0.0, 0.06, 0.05, 0.11, 0.01, 0.11, 0.07, 0.0, 0.05, 0.01, 0.02, 0.04, 0.03, 0.06, 0.02, 0.11, 0.0, 0.01, 0.03, 0.06, 0.1, 0.02, 0.04, 0.0, 0.02, 0.0, 0.0, 0.04, 0.11, 0.01], "other_optical_frequencies_cm-1": [], "highest_polar_longitudinal_frequency_cm-1": 524}, "ground_state": {"method": "r²SCAN+rVV10", "program": "dft", "energy_above_hull_meV_per_atom": 0, "magnetic_order": "none"}, "notes_on_the_results": {"notes": ["Of the 12.9 that the ions add to the mean permittivity, 3.08 comes from the vibration at 25 cm⁻¹ (kinetic energy 84% Bi and 12% Se), 1.83 from that at 38 cm⁻¹ (48% Bi and 43% Se) and 1.29 from that at 48 cm⁻¹ (65% Se and 21% Bi). The polar vibrations' mean frequency, weighted by what each adds and taken over inverse squares, is 41 cm⁻¹.", "The lowest optical vibration's kinetic energy is 84% Bi and 12% Se, and the highest one's 84% P and 16% Se."]}, "run_times": {"this_property": ["r²SCAN+rVV10 finite-difference Γ-point phonons with their ground state (20 atoms, 36 k-points): 16 min on 16 vCPUs (Intel Xeon).", "r²SCAN DFPT permittivity and Born charges with their ground state (20 atoms, 36 k-points, further k-points of its own for the field's response): 69 s on 16 vCPUs (Intel Xeon).", "Together these used 4.6 vCPU-hours."]}}